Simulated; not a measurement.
{"formula": "Ba2V2Te2O11", "space_group": "P2_1/m", "property": "relaxed structure and ground state", "method": {"name": "B3LYP", "program": "dft", "in_general": "The crystal is relaxed with density functional theory in a plane-wave PAW code, using B3LYP, a hybrid functional that was fitted to molecules, with a fifth of exact exchange, with spin. DFT starts from a learned potential's guess (PET-MAD or PET-OMat) where that lies near the starting structure, and from the starting structure too where the guess goes far. A few collinear magnetic orders are tried wherever a moment survives, and the relaxation keeps the starting symmetry unless such an order lowers it. All this is at 0 K, for perfectly ordered crystals, without zero-point energy, spin–orbit coupling, a Hubbard U or long-range dispersion forces. Here r²SCAN relaxes each crystal first and searches its magnetic orders. B3LYP then relaxes it again on a coarser k-mesh, and its energy is corrected to the usual mesh by the change that r²SCAN shows between the two. In HSE06, where we tested it, that leaves an error of about 2 meV per atom in an insulator, and up to 20 in a metal. Where both functionals give a crystal no moments and a gap of over 0.15 eV, and r²SCAN shows that the coarser mesh displaces its structure, that is corrected in the same way."}, "values": {"volume_Å3_per_atom": 17.32, "density_g_per_cm3": 4.55, "band_gap_eV": 5.0, "least_direct_gap_eV": 5.02, "magnetic_order": "none"}, "structure": {"cell": {"a": 7.72, "b": 7.791, "c": 9.819, "beta": 94.23}, "sites": [["Ba", "2e", 0.1409, 0.25, 0.354], ["Ba", "2e", 0.8547, 0.25, 0.921], ["V", "2e", 0.389, 0.25, 0.0754], ["V", "2e", 0.6887, 0.25, 0.5062], ["Te", "4f", 0.2792, 0.0373, 0.7427], ["O", "2e", 0.1986, 0.25, 0.6481], ["O", "2e", 0.3267, 0.25, 0.8935], ["O", "2e", 0.4893, 0.25, 0.4367], ["O", "2e", 0.6106, 0.25, 0.1063], ["O", "2e", 0.6939, 0.25, 0.6732], ["O", "4f", 0.0752, 0.5179, 0.8178], ["O", "4f", 0.1971, 0.5693, 0.5584], ["O", "4f", 0.303, 0.0779, 0.1448]], "relaxed_in": "B3LYP", "starting_structure": "a measured one from the Crystallography Open Database", "before_relaxation": {"space_group": "P2_1/m", "cell": {"a": 7.508, "b": 7.669, "c": 9.571, "beta": 93.57}, "sites": [["Ba", "2e", 0.128, 0.25, 0.3601], ["Ba", "2e", 0.8707, 0.25, 0.9299], ["V", "2e", 0.3898, 0.25, 0.077], ["V", "2e", 0.6846, 0.25, 0.5144], ["Te", "4f", 0.2884, 0.0362, 0.739], ["O", "2e", 0.1929, 0.25, 0.6481], ["O", "2e", 0.3382, 0.25, 0.8904], ["O", "2e", 0.4839, 0.25, 0.437], ["O", "2e", 0.6163, 0.25, 0.1204], ["O", "2e", 0.6766, 0.25, 0.6842], ["O", "4f", 0.0812, 0.5203, 0.8214], ["O", "4f", 0.1947, 0.5665, 0.5503], ["O", "4f", 0.2966, 0.0747, 0.1442]]}}, "measured": ["Measured at an unlisted temperature: a = 7.508 Å, b = 7.669 Å, c = 9.571 Å and β = 93.57° (Zhang et al., Inorganic Chemistry, 2010; COD 4317374). The relaxed volume is 7.1% larger. In the measured cell, the relaxed fractional coordinates put every atom within 0.18 Å of its measured place."], "notes_on_the_results": {"notes": ["Relaxed Ba₂V₂Te₂O₁₁: space group P2_1/m, 34 atoms in the primitive cell, 17.32 Å³ per atom, 4.55 g/cm³", "Neighbours: Ba1 has 10 O at 2.75 to 3.21 Å. Ba2 has 8 O at 2.65 to 3.15 Å [1 more O at 3.67 Å]. V1 and V2 have 4 O at 1.64 to 1.82 Å [VO₄ tetrahedron, angles 103 to 112°]. Te has 4 O at 1.84 to 2.23 Å. O1 has 2 Te at 1.98 Å (114° apart) and 1 Ba at 2.89 Å. O2 has 1 V at 1.82 Å and 2 Te at 2.23 Å. O3, O4 and O5 have 1 V at 1.64 to 1.72 Å and 1 Ba at 2.65 to 2.75 Å. O6 has 1 Te at 1.84 Å and 3 Ba (1 at 2.91, 1 at 2.92 and 1 at 3.15 Å). O7 has 1 V at 1.80 Å, 1 Te at 2.05 Å (V–O–Te 120°) and 2 Ba at 3.14 and 3.21 Å. O8 has 1 V at 1.66 Å and 2 Ba at 2.82 and 2.88 Å. The shortest Ba–V distance is 3.45 Å.", "Formation energy: −2.340 eV per atom, from bcc Ba (space group Im-3m), bcc V (space group Im-3m), trigonal Te (space group P3_121) and O₂ molecules.", "Magnetism: no moments.", "r²SCAN had relaxed the crystal to 16.34 Å³ per atom.", "Band gap (B3LYP): 5.00 eV, indirect, from the zone-boundary point k = (0.5, 0, 0) to the zone-boundary point k = (0.5, 0, −0.5). The least direct gap is 5.02 eV, at a point near k = (0.43, 0, −0.25). On this structure r²SCAN's gap is 3.62 eV, and direct. Here k is in the reciprocal axes of the conventional cell."]}, "run_times": {"this_calculation": ["The learned potential PET-OMat, first guess at the structure, which DFT may not use (34 atoms): 14 s on 4 vCPUs (Intel Xeon).", "r²SCAN single point, 3 runs (34 atoms): from 13 s (3×3×3 k-mesh, spin-polarised) to 40 s (72 k-points) on 16 vCPUs, summing to 69 s.", "r²SCAN single point (34 atoms, 8 k-points): 10 s on 4 vCPUs (AMD EPYC).", "r²SCAN relaxation (34 atoms, 3×3×3 k-mesh, 9 steps): 20 s on 16 vCPUs (AMD EPYC).", "B3LYP relaxation (34 atoms, 8 k-points, 10 steps): 1.8 min on 16 vCPUs (AMD EPYC).", "r²SCAN single point with band energies, 3 runs (34 atoms, 3×3×3 k-mesh): from 7 s (bands at 10 k-points) to 21 s (bands at 55 k-points) on 16 vCPUs (AMD EPYC), summing to 37 s.", "B3LYP single point with band energies (34 atoms, 12 k-points, bands at 3 k-points): 31 s on 16 vCPUs (AMD EPYC).", "Together these used 72 vCPU-minutes."]}}